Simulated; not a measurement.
{"formula": "Sr2GaGeAs", "space_group": "P2_1/m", "property": "orbital make-up of the electronic states", "method": {"name": "r²SCAN+rVV10, with Löwdin's projections of the states", "program": "our DFT code", "known_error": "In our tests on 61 crystals, our DFT code and VASP agreed within 0.05 eV on a centre and 1 point on a share nine times in ten, but another choice of orbitals often changes a share by 10 to 60% of itself, and typically moves a centre by 0.1 eV, or by 0.3 for an early metal's d and 0.7 for a metal's p."}, "notes": ["Our DFT code projects the states on free atoms' orbitals, made orthogonal by Löwdin's method, and our own script averages over energy, so counts and shares are approximate.", "A shell's centre is the mean energy of the middle 80% of its filled states, over all its element's atoms, and its marks are the means around their 10% and 90% points. Its count includes its share of the bonds, so a formally empty shell has one too.", "Energies are from the Fermi level, and states are counted down to −17 eV. A shell may have gaps between its marks, so its centre is a mean and needn't be a level. Weight in a distant band can pull a mark far out, and the centre too.", "Densities of states are of both spins, and are converged to about 5%, except beside narrow peaks and in dips. Those at the Fermi level are averaged over about 0.1 eV, so beside a steep edge they take in its tail.", "The rest of the states lies in shells that aren't named, such as most elements' outer s, or in no orbital, as between the atoms. Most metals' empty p shells aren't projected on, so their neighbours' counts and shares take in part of that weight.", "The empty d shell of Sr is projected on for the shares, and not for the counts.", "The d shell of Sr is wide enough to take in part of the neighbours' states, so its weight at the Fermi level can be too high."], "caution": "The crystal's structure or ground state is in some doubt; see the notes after the results.", "values": {"filled_shells": {"Ga 4s": {"electrons_per_atom": 1.2, "centre_eV": -7.06, "lower_mark_eV": -10.8, "upper_mark_eV": -4.3}, "Ga 4p": {"electrons_per_atom": 2.2, "centre_eV": null, "lower_mark_eV": null, "upper_mark_eV": -1.3}, "Ge 4s": {"electrons_per_atom": 1.5, "centre_eV": -8.08, "lower_mark_eV": -9.3, "upper_mark_eV": -4.0}, "Ge 4p": {"electrons_per_atom": 3.5, "centre_eV": -1.86, "lower_mark_eV": -4.8, "upper_mark_eV": -0.9}, "As 4s": {"electrons_per_atom": 1.6, "centre_eV": -10.49, "lower_mark_eV": -11.0, "upper_mark_eV": -6.7}, "As 4p": {"electrons_per_atom": 4.5, "centre_eV": -2.13, "lower_mark_eV": -4.2, "upper_mark_eV": -0.9}}, "states_at_the_fermi_level_per_eV_per_atom": 0.014, "mean_states_per_eV_per_atom_in_ranges_from_the_fermi_level": {"−1.5 to 0 eV": 0.54, "−0.3 to 0 eV": 0.018, "0 to 0.3 eV": 0.18, "0 to 1.5 eV": 0.33}, "shares_at_the_fermi_level_percent": {"Sr 4d": 41, "Ga 4p": 32, "As 4p": 12, "Ge 4p": 8, "Ga 4s": 1, "the rest": 5}, "states_at_the_fermi_level_per_eV_per_atom_of_its_element": {"Sr 4d": 0.014, "Ga 4s": 0.001, "Ga 4p": 0.023, "Ge 4s": 0.0, "Ge 4p": 0.006, "As 4s": 0.0, "As 4p": 0.008}}, "structure": {"cell": {"a": 7.561, "b": 4.265, "c": 9.433, "beta": 107.35}, "sites": [["Sr", "2e", 0.185, 0.25, 0.4066], ["Sr", "2e", 0.2354, 0.25, 0.9636], ["Ga", "2e", 0.4981, 0.25, 0.7321], ["Ge", "2e", 0.688, 0.25, 0.3013], ["As", "2e", 0.8257, 0.25, 0.8232]], "relaxed_in": "r²SCAN+rVV10", "starting_structure": "a calculated one from the Alexandria database"}, "ground_state": {"method": "r²SCAN+rVV10", "program": "our DFT code", "energy_above_hull_meV_per_atom": 88, "magnetic_order": "none"}, "notes_on_the_results": {"notes": ["Part of Ga 4p lies far down, among the s bands, which pull its lower mark down to −9.3 eV, and can pull its centre too, which comes out at −3.69 eV, so neither is given as a value.", "Within 1.5 eV of the Fermi level the density of states, per eV and atom and averaged over about 0.1 eV, is highest (1.24) at −1.15 eV. It stays above half of that from −1.53 to −0.78 eV, which reaches beyond those 1.5 eV. Within 1.5 eV of the Fermi level it is lowest (0.009) at −0.05 eV.", "The remaining notes are on the crystal's structure and ground state.", "The ground state's bands, in r²SCAN+rVV10, touch or overlap only slightly, and that functional can close a real gap."]}, "run_times": {"this_property": ["Our DFT code, r²SCAN+rVV10 single point with density of states, 2 runs (10 atoms, 112 k-points, 1,152-point k-mesh for the density of states): 39 to 46 s each on 16 vCPUs (AMD EPYC).", "Of these, the runs added for the analysis of the shells (methods run: r²SCAN+rVV10) used 10 vCPU-minutes.", "Of these, the runs added for the analysis of the Fermi level (methods run: r²SCAN+rVV10) used 12 vCPU-minutes.", "A calculation may also rest on runs that weren't added for it."]}}